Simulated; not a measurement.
{"formula": "Tl2PbSiO4", "space_group": "Pmn2_1", "property": "orbital make-up of the electronic states", "method": {"name": "r²SCAN+rVV10, with Löwdin's projections of the states", "program": "our DFT code", "known_error": "In our tests on 61 crystals, our DFT code and VASP agreed within 0.05 eV on a centre and 1 point on a share nine times in ten, but another choice of orbitals often changes a share by 10 to 60% of itself, and typically moves a centre by 0.1 eV, or by 0.3 for an early metal's d and 0.7 for a metal's p."}, "notes": ["Our DFT code projects the states on free atoms' orbitals, made orthogonal by Löwdin's method, and our own script averages over energy, so counts and shares are approximate.", "A shell's centre is the mean energy of the middle 80% of its filled states, over all its element's atoms, and its marks are the means around their 10% and 90% points. Its count includes its share of the bonds, so a formally empty shell has one too.", "What a shell has below the lowest energy that is counted, as in the 2s bands of N, O and F, is left out, so its count can be short.", "Energies are from the valence-band top, and states are counted down to −12 eV, or −17 for Tl 6s and Pb 6s. A shell may have gaps between its marks, so its centre is a mean and needn't be a level. Weight in a distant band can pull a mark far out, and the centre too.", "The shares of the highest filled and the lowest empty state are means over any states that are degenerate with them. Those within 0.3 eV can differ, since a flatter band nearby can outweigh that state.", "The rest of the states lies in shells that aren't named, such as most elements' outer s, or in no orbital, as between the atoms.", "These states are calculated without spin–orbit coupling, which would split Pb 6p and Tl 6p.", "The remaining notes are on the crystal's structure and ground state.", "The gap in r²SCAN+rVV10 is typically 20 to 30% too narrow, by our tests.", "With spin–orbit coupling a gap in r²SCAN+rVV10 is usually too narrow, so it needn't be nearer the real one than the gap without."], "values": {"filled_shells": {"Tl 6s": {"electrons_per_atom": 1.7, "centre_eV": -3.7, "lower_mark_eV": -6.3, "upper_mark_eV": -0.7}, "Tl 6p": {"electrons_per_atom": 0.8, "centre_eV": -3.18, "lower_mark_eV": -6.9, "upper_mark_eV": -1.0}, "Pb 6s": {"electrons_per_atom": 1.7, "centre_eV": -5.98, "lower_mark_eV": -8.2, "upper_mark_eV": -1.0}, "Pb 6p": {"electrons_per_atom": 1.1, "centre_eV": -3.68, "lower_mark_eV": -6.3, "upper_mark_eV": -1.1}, "Si 3p": {"electrons_per_atom": 0.9, "centre_eV": -4.39, "lower_mark_eV": -6.2, "upper_mark_eV": -2.2}, "O 2p": {"electrons_per_atom": 5.0, "centre_eV": -3.03, "lower_mark_eV": -6.2, "upper_mark_eV": -1.1}}, "shares_within_0.3_eV_of_the_valence_band_top_percent": {"O 2p": 54, "Tl 6s": 36, "Tl 6p": 6, "Pb 6s": 2, "Pb 6p": 1, "the rest": 1}, "shares_within_0.3_eV_of_the_conduction_band_bottom_percent": {"Tl 6p": 59, "Pb 6p": 13, "O 2p": 10, "Pb 6s": 4, "Tl 6s": 2, "Si 3p": 1, "the rest": 10}, "shares_of_the_highest_filled_state_percent": {"O 2p": 54, "Tl 6s": 40, "Tl 6p": 4, "the rest": 1}, "shares_of_the_lowest_empty_state_percent": {"Tl 6p": 62, "Pb 6p": 13, "O 2p": 10, "Pb 6s": 2, "Si 3p": 1, "Tl 6s": 1, "the rest": 11}}, "structure": {"cell": {"a": 7.597, "b": 7.57, "c": 5.151}, "sites": [["Tl", "4b", 0.2188, 0.1772, 0], ["Pb", "2a", 0, 0.6913, 0.0044], ["Si", "2a", 0, 0.4102, 0.4782], ["O", "2a", 0, 0.413, 0.1542], ["O", "2a", 0, 0.621, 0.5674], ["O", "4b", 0.1782, 0.3143, 0.5781]], "relaxed_in": "r²SCAN+rVV10", "starting_structure": "a calculated one from the Alexandria database"}, "ground_state": {"method": "r²SCAN+rVV10", "program": "our DFT code", "energy_above_hull_meV_per_atom": 44, "magnetic_order": "none"}, "run_times": {"this_property": ["Our DFT code, r²SCAN+rVV10 single point with density of states (16 atoms, 80 k-points, 704-point k-mesh for the density of states): 61 s on 16 vCPUs (Intel Xeon)."]}}